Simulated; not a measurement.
{"formula": "K6CoSe4", "space_group": "P6_3mc", "property": "relaxed structure and formation energy", "method": {"name": "r²SCAN+rVV10", "program": "dft", "known_error": "On compounds with a large volume per atom in our tests, it missed measured formation enthalpies by 0.06 eV per atom and volumes by 1.7% on average. Its competing phases and elements may have used one too. Put on one zero, their energies agreed within 0.13 meV per atom in nine of ten, but about one magnetic run in fifty ended in another state."}, "notes": ["A learned potential took the relaxation's first steps, and DFT finished it. No distortion of lower symmetry was looked for, except any that an order of spins or orbitals brings, so the crystal may be unstable against one.", "The hull is built from a list of measured and predicted phases of these elements, in the same method. Most of those were relaxed by a learned potential and then loosely by DFT, which in a few left the potential's cell as it was.", "In our tests the cohesive energies of 22 transition metals missed by 0.4 eV per atom on average, and a compound carries its elements' errors in proportion.", "A label such as K1 counts that element's sites, in the structure's order.", "Our list of phases has no other structure of this formula, so none was compared.", "Without a U, the gap in r²SCAN+rVV10 of a compound with moments on an open d shell can be several times too narrow.", "r²SCAN+rVV10 can choose the wrong magnetic order, or give one to a crystal that really has none."], "structure": {"cell": {"a": 10.106, "c": 7.803}, "sites": [["K", "6c", 0.147, 0.853, 0], ["K", "6c", 0.4736, 0.5264, 0.3174], ["Co", "2b", "1/3", "2/3", 0.7021], ["Se", "2b", "1/3", "2/3", 0.0201], ["Se", "6c", 0.198, 0.802, 0.6028]], "relaxed_in": "r²SCAN+rVV10", "before_relaxation": {"source": "a calculated one from the Materials Project", "space_group": "P6_3mc", "cell": {"a": 10.217, "c": 8.016}, "sites": [["K", "6c", 0.1467, 0.8533, 0], ["K", "6c", 0.4718, 0.5282, 0.323], ["Co", "2b", "1/3", "2/3", 0.7092], ["Se", "2b", "1/3", "2/3", 0.0199], ["Se", "6c", 0.1989, 0.8011, 0.6114]]}}, "values": {"formation_energy_eV_per_atom": -1.164, "energy_above_hull_meV_per_atom": 0, "cohesive_energy_eV_per_atom": 3.1, "band_gap_eV": 1.62, "gap_is_direct": true, "least_direct_gap_eV": 1.62, "density_g_per_cm3": 2.93, "volume_Å3_per_atom": 31.37, "magnetic_order": "antiferromagnetic", "kind_of_order_is_decided_in_this_method": true, "net_moment_μB_per_formula_unit": 0.0, "dimensions_of_bonding": 3, "is_polar": true, "nearest_neighbours_Å": {"Co–Se": 2.48, "K–Se": 3.22}, "neighbours": {"K1": "4 Se (3 at 3.22 and 1 at 3.26 Å) [KSe₄, with angles of 77, 104, 108 and 138°]", "K2": "6 Se at 3.28 to 3.73 Å, 1 Co at 3.50 Å and 2 K at 3.61 Å [KSe₆ octahedron, uneven bonds, angles 68 to 102°]", "Co": "4 Se (1 at 2.48 and 3 at 2.49 Å) [CoSe₄ tetrahedron]", "Se1": "1 Co at 2.48 Å and 9 K (3 at 3.26, 3 at 3.38 and 3 at 3.73 Å)", "Se2": "1 Co at 2.49 Å and 7 K (3 at 3.22, 2 at 3.28 and 2 at 3.44 Å)"}, "lowest_mixture_of_other_formulas": [{"formula": "K2Se", "space_group": "Fm-3m", "share_of_atoms": 0.545, "formation_energy_eV_per_atom": -1.292, "structure_is_from": "the Materials Project"}, {"formula": "K2CoSe2", "space_group": "Ibam", "share_of_atoms": 0.455, "formation_energy_eV_per_atom": -0.991, "structure_is_from": "the Materials Project"}], "energy_above_that_mixture_meV_per_atom": -9}, "notes_on_the_results": {"notes": ["The formation energy is relative to bcc K, ferromagnetic fcc Co (lower in r²SCAN+rVV10 than its usual form) and trigonal Se.", "The relaxed crystal is itself among the listed phases, one from the Materials Project, and the Materials Project or the COD lists a sample in its space group.", "The band gap is direct, at Γ. The valence bands are as high at M, to within 0.01 eV."]}, "run_times": {"relaxation_and_ground_state": ["r²SCAN+rVV10 single point, 9 runs (spin-polarised): from 14 s (22 atoms, 3×3×3 k-mesh, light settings) to 63 s (44 atoms, 32 k-points, light settings) on 16 vCPUs (AMD EPYC), summing to 4.7 min.", "r²SCAN+rVV10 single point, 2 runs (22 atoms, 3×3×3 k-mesh, light settings): 39 s (spin-polarised) and 57 s on 4 vCPUs.", "r²SCAN+rVV10 relaxation (22 atoms, 3×3×3 k-mesh, spin-polarised, 5 steps): 26 s on 16 vCPUs (AMD EPYC).", "r²SCAN+rVV10 single point with band energies, 2 runs (22 atoms, 80 k-points, spin-polarised): 42 s (bands at 11 k-points) and 62 s (bands at 28 k-points) on 16 vCPUs (AMD EPYC).", "Together these used 1.9 vCPU-hours."]}}